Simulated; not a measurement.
{"formula": "Ba2CaTe3", "space_group": "P-3m1", "property": "orbital make-up of the electronic states", "method": {"name": "r²SCAN+rVV10, with Löwdin's projections of the states", "program": "our DFT code", "known_error": "In our tests on 61 crystals, our DFT code and VASP agreed within 0.05 eV on a centre and 1 point on a share nine times in ten, but another choice of orbitals often changes a share by 10 to 60% of itself, and typically moves a centre by 0.1 eV, or by 0.3 for an early metal's d and 0.7 for a metal's p."}, "notes": ["Our DFT code projects the states on free atoms' orbitals, made orthogonal by Löwdin's method, and our own script averages over energy, so counts and shares are approximate.", "A shell's centre is the mean energy of the middle 80% of its filled states, over all its element's atoms, and its marks are the means around their 10% and 90% points. Its count includes its share of the bonds, so a formally empty shell has one too.", "Energies are from the valence-band top, and states are counted down to −17 eV. A shell may have gaps between its marks, so its centre is a mean and needn't be a level. Weight in a distant band can pull a mark far out, and the centre too.", "The shares of the highest filled and the lowest empty state are means over any states that are degenerate with them. Those within 0.3 eV can differ, since a flatter band nearby can outweigh that state.", "The rest of the states lies in shells that aren't named, such as most elements' outer s, or in no orbital, as between the atoms. Most metals' empty p shells aren't projected on, so their neighbours' counts and shares take in part of that weight.", "The empty d shells of Ba and Ca are projected on for the shares, and not for the counts.", "The d shells of Ba and Ca are wide enough to take in part of the neighbours' states, so their weight in the filled states can be too high.", "These states are calculated without spin–orbit coupling, which would split Ba 5p and Te 5p.", "The remaining notes are on the crystal's structure and ground state.", "The gap in r²SCAN+rVV10 is typically 20 to 30% too narrow, by our tests.", "With spin–orbit coupling a gap in r²SCAN+rVV10 is usually too narrow, so it needn't be nearer the real one than the gap without."], "values": {"filled_shells": {"Ba 5p": {"electrons_per_atom": 6.0, "centre_eV": -12.67, "lower_mark_eV": -12.9, "upper_mark_eV": -12.2}, "Te 5s": {"electrons_per_atom": 1.9, "centre_eV": -9.57, "lower_mark_eV": -10.3, "upper_mark_eV": -9.3}, "Te 5p": {"electrons_per_atom": 5.4, "centre_eV": -1.22, "lower_mark_eV": -2.2, "upper_mark_eV": -0.6}}, "shares_within_0.3_eV_of_the_valence_band_top_percent": {"Te 5p": 91, "Ba 5d": 5, "Ca 3d": 1, "the rest": 2}, "shares_within_0.3_eV_of_the_conduction_band_bottom_percent": {"Ba 5d": 76, "Ca 3d": 17, "Te 5p": 3, "the rest": 4}, "shares_of_the_highest_filled_state_percent": {"Te 5p": 97, "the rest": 3}, "shares_of_the_lowest_empty_state_percent": {"Ba 5d": 78, "Ca 3d": 18, "Te 5p": 1, "the rest": 3}}, "structure": {"cell": {"a": 4.797, "c": 11.804}, "sites": [["Ba", "2d", "1/3", "2/3", 0.3227], ["Ca", "1a", 0, 0, 0], ["Te", "1b", 0, 0, 0.5], ["Te", "2d", "1/3", "2/3", 0.8551]], "relaxed_in": "r²SCAN+rVV10", "starting_structure": "a calculated one from the Open Quantum Materials Database"}, "ground_state": {"method": "r²SCAN+rVV10", "program": "our DFT code", "energy_above_hull_meV_per_atom": 24, "magnetic_order": "none"}, "notes_on_the_results": {"notes": ["The highest energy at which Ba 5p holds most of the states is −12.53 eV, and the next band begins 2.40 eV above that."]}, "run_times": {"this_property": ["Our DFT code, r²SCAN+rVV10 single point with density of states, 2 runs (6 atoms, 108 k-points, 845-point k-mesh for the density of states): 11 s each on 16 vCPUs (AMD EPYC).", "Of these, the runs added for the analysis of the shells (methods run: r²SCAN+rVV10) used 2.9 vCPU-minutes.", "Of these, the runs added for the analysis of the band edges (methods run: r²SCAN+rVV10) used 2.9 vCPU-minutes.", "A calculation may also rest on runs that weren't added for it."]}}